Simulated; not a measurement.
{"formula": "Sc4ZrO", "space_group": "C2/c", "property": "surface energy and work function", "of": {"face": "(1 0 0)", "terminations": ["half a plane of Sc, with O at 0.66 Å beneath it as cut", "half a plane of Sc, with Sc at 1.42 Å and Zr at 2.81 Å beneath it as cut"]}, "method": {"name": "r²SCAN on a slab", "program": "dft", "known_error": "In our r²SCAN tests on four faces of Fe and Ni, work functions were 0.25 to 1.0 eV too low, and Fe's mean surface energy matched measurement; other magnets' are untested."}, "notes": ["Those differ slightly, which adds to the error of any difference between the runs, and can by itself fail a check.", "The slab was started in the crystal's magnetic order, and no other was tried at the face.", "The surface stress is rough: in our test on one face of a metal, it went from 0.8 to 1.9 N/m with the mesh and the thickness.", "The cut leaves half of one plane on each side, and a face that ends in a whole plane can have very different values.", "The slab's two sides differ, so its energy and stress are their means, and any pair of numbers is in the order of the terminations.", "The slab is bare and stoichiometric. A learned potential (PET-OMat) chose its cut and starting positions, from which r²SCAN relaxed it, with its middle held. A reconstruction may have been missed, and no other thickness was tried."], "caution": "The crystal's structure or ground state is in some doubt; see the notes after the results.", "structure": {"cell": {"a": 14.348, "b": 5.662, "c": 6.083, "beta": 105.02}, "sites": [["Sc", "8f", 0.1001, 0.0929, 0.9423], ["Sc", "8f", 0.2025, 0.4362, 0.6631], ["Zr", "4e", 0, 0.4018, 0.25], ["O", "4c", 0.25, 0.25, 0]], "relaxed_in": "r²SCAN", "starting_structure": "a calculated one from the Alexandria database", "slab": {"atoms": 48, "thickness_A": 13.9, "surface_cell": {"a": 6.08, "b": 11.32, "gamma": 90.0}}}, "values": {"mean_surface_energy_J_per_m2": 1.41, "work_function_eV": [2.81, 3.23], "mean_tensile_surface_stress_averaged_over_directions_N_per_m": 0.4, "outer_atoms_move_out_from_slab_middle_A": [{"Sc": -0.12}, {"Sc": -0.23}]}, "ground_state": {"method": "r²SCAN", "program": "dft", "energy_above_hull_meV_per_atom": 25, "magnetic_order": "antiferromagnetic", "kind_of_order_is_decided_in_this_method": false}, "notes_on_the_results": {"notes": ["The cut breaks 34.8 Sc–Sc (3.17 to 3.45 Å), 11.6 Sc–O (2.23 to 2.27 Å) and 5.8 Sc–Zr (3.22 to 3.32 Å) bonds per nm², for the two new faces together.", "Another cut of this face gives 1.43 J/m², as the mean of its two sides.", "Another cut of this face gives 1.38 J/m².", "The remaining notes are on the crystal's structure and ground state.", "The magnetic order is undecided, since the lowest states are too close to rank with confidence. DFT often gives a metal weak moments that the real one lacks, so this one's may not be real."]}, "run_times": {"this_property": ["The learned potential PET-OMat, first guess at the structure, which DFT may not use (24 atoms): 9 s on 4 vCPUs (AMD EPYC).", "The learned potential PET-OMat, screening and relaxations of candidate slabs, 4 runs (at most 96 atoms): from 66 s (1 face) to 6.3 min (14 faces) on 16 vCPUs (AMD EPYC), summing to 11 min.", "r²SCAN relaxation in a fixed cell (96 atoms, 14 k-points, spin-polarised, cell with vacuum, 8 steps): 31 min on 32 vCPUs (AMD EPYC).", "r²SCAN relaxation in a fixed cell, 6 runs (spin-polarised, cell with vacuum): from 2.2 min (24 atoms, 42 k-points, 6 steps) to 22 min (48 atoms, 25 k-points, 8 steps) on 16 vCPUs (AMD EPYC), summing to 64 min.", "r²SCAN single point (96 atoms, 30 k-points, spin-polarised, cell with vacuum): 22 min on 32 vCPUs (AMD EPYC).", "r²SCAN single point (24 atoms, 90 k-points, spin-polarised, cell with vacuum): 21 min on 4 vCPUs (Intel Xeon Platinum 8259CL).", "r²SCAN single point, 7 runs (spin-polarised): from 5.3 min (48 atoms, 245 k-points) to 23 min (48 atoms, 40 k-points, cell with vacuum) on 16 vCPUs (AMD EPYC), summing to 76 min.", "r²SCAN single point (24 atoms, 600 k-points, spin-polarised): 3.3 h on 16 vCPUs (AMD EPYC).", "r²SCAN single point, 2 runs (spin-polarised): 14 s (48 atoms, 225 k-points) and 30 s (24 atoms, 600 k-points) on one H100 GPU.", "r²SCAN single point (24 atoms, 450 k-points, spin-polarised): 4.4 min on 16 vCPUs (AMD EPYC).", "Together these used 124 vCPU-hours and 44 s of an H100.", "These runs were for 7 cuts of its faces together."]}}